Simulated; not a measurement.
{"formula": "La2TcPt3Si4", "space_group": "P-4m2", "property": "relaxed structure and formation energy", "method": {"name": "r²SCAN", "program": "dft", "known_error": "On alloys and other crystals with few anions or none in our tests, it missed measured formation enthalpies by 0.05 eV per atom and volumes by 1.5% on average. Its competing phases and elements may have used any of our builds. Put on one zero, their energies agreed within 0.13 meV per atom in nine of ten, but about one magnetic run in fifty ended in another state."}, "notes": ["A learned potential took the relaxation's first steps, and DFT finished it. No distortion of lower symmetry was looked for, except any that an order of spins or orbitals brings, so the crystal may be unstable against one.", "The values with spin–orbit coupling rest on a further run, with no atom moved. All the others leave it out.", "The hull is built from a list of measured and predicted phases of these elements, in the same method. Most of those were relaxed by a learned potential and then loosely by DFT, which in a few left the potential's cell as it was.", "In our tests the cohesive energies of 22 transition metals missed by 0.4 eV per atom on average, and a compound carries its elements' errors in proportion.", "The density takes Tc's mass number as 98.", "The states at the Fermi level are averaged over about 0.1 eV.", "A label such as Pt1 counts that element's sites, in the structure's order.", "The formation energy is relative to double hcp La, hcp Tc, fcc Pt and diamond Si.", "Our list of phases has no other structure of this formula, so none was compared.", "Technetium has no stable isotope, so this crystal is radioactive."], "values": {"formation_energy_eV_per_atom": -1.115, "energy_above_hull_meV_per_atom": 0, "cohesive_energy_eV_per_atom": 6.1, "band_gap_eV": 0.0, "states_at_fermi_level_per_eV_per_atom": 0.33, "unenhanced_sommerfeld_coefficient_mJ_per_K2_per_mol_of_atoms": 0.78, "density_g_per_cm3": 9.82, "volume_Å3_per_atom": 18.15, "magnetic_order": "none", "formation_energy_with_spin_orbit_eV_per_atom": -1.109, "band_gap_with_spin_orbit_eV": 0.0, "states_at_fermi_level_with_spin_orbit_per_eV_per_atom": 0.35, "dimensions_of_bonding": 3, "is_polar": false, "nearest_neighbours_Å": {"Pt–Si": 2.45, "Tc–Si": 2.46, "La–Si": 3.23}, "neighbours": {"La": "8 Si (4 at 3.23 and 4 at 3.30 Å), 6 Pt (4 at 3.26 and 2 at 3.32 Å) and 2 Tc at 3.32 Å [1 more Si at 3.77 Å]", "Tc": "4 Si at 2.46 Å, 4 Pt at 3.02 Å and 4 La at 3.32 Å", "Pt1": "4 Si at 2.46 Å, 4 Tc at 3.02 Å and 4 La at 3.32 Å", "Pt2": "5 Si (4 at 2.45 and 1 at 2.54 Å) and 4 La at 3.26 Å", "Si1 and Si2": "4 Pt at 2.45 Å, 4 Si at 3.02 Å and 4 La at 3.23 Å", "Si3": "2 Tc at 2.46 Å, 3 Pt (2 at 2.46 and 1 at 2.54 Å) and 4 La at 3.30 Å [1 more La at 3.77 Å]"}, "shortest_distances_of_other_pairs_Å": {"Pt–Pt": 3.87}, "lowest_mixture_of_other_formulas": [{"formula": "LaPt2Si2", "space_group": "P4/nmm", "share_of_atoms": 0.5, "formation_energy_eV_per_atom": -1.189, "structure_is_from": "the Materials Project"}, {"formula": "LaPtSi", "space_group": "I4_1md", "share_of_atoms": 0.3, "formation_energy_eV_per_atom": -1.249, "structure_is_from": "the Materials Project"}, {"formula": "TcSi", "space_group": "P2_13", "share_of_atoms": 0.2, "formation_energy_eV_per_atom": -0.523, "structure_is_from": "the Materials Project"}], "energy_above_that_mixture_meV_per_atom": -42}, "structure": {"cell": {"a": 4.269, "c": 9.957}, "sites": [["La", "2g", 0, 0.5, 0.256], ["Tc", "1a", 0, 0, 0], ["Pt", "1b", 0.5, 0.5, 0], ["Pt", "2g", 0, 0.5, 0.6215], ["Si", "1c", 0.5, 0.5, 0.5], ["Si", "1d", 0, 0, 0.5], ["Si", "2g", 0, 0.5, 0.8769]], "relaxed_in": "r²SCAN", "before_relaxation": {"source": "a calculated one from the Alexandria database", "space_group": "P-4m2", "cell": {"a": 4.28, "c": 9.989}, "sites": [["La", "2g", 0, 0.5, 0.2558], ["Tc", "1a", 0, 0, 0], ["Pt", "1b", 0.5, 0.5, 0], ["Pt", "2g", 0, 0.5, 0.6231], ["Si", "1c", 0.5, 0.5, 0.5], ["Si", "1d", 0, 0, 0.5], ["Si", "2g", 0, 0.5, 0.8756]]}}, "notes_on_the_results": {"notes": ["The relaxed crystal is itself among the listed phases, one from Alexandria.", "No lower state came from starting with parallel or opposed spins."]}, "run_times": {"relaxation_and_ground_state": ["The learned potential PET-MAD, first guess at the structure, which DFT may not use (10 atoms): 13 s on 4 vCPUs (AMD EPYC).", "r²SCAN single point, 9 runs (10 atoms): from 10 s (196 k-points, light settings) to 28 s (192 k-points, spin-polarised, light settings) on 4 vCPUs (Intel Xeon), summing to 2.5 min.", "r²SCAN single point, 3 runs (20 atoms, spin-polarised, light settings): from 12 s (98 k-points) to 37 s (128 k-points) on 16 vCPUs, summing to 80 s.", "r²SCAN relaxation (10 atoms, 216 k-points, 6 steps): 36 s on 4 vCPUs (Intel Xeon).", "r²SCAN single point with band energies (10 atoms, 256 k-points, bands at 126 k-points): 12 s on 16 vCPUs (Intel Xeon).", "r²SCAN single point with density of states (10 atoms, 147 k-points, 1,176-point k-mesh for the density of states): 25 s on 4 vCPUs (Intel Xeon).", "r²SCAN+SOC single point with density of states (10 atoms, 147 k-points, 1,176-point k-mesh for the density of states): 58 s on 16 vCPUs (Intel Xeon).", "Together these used 55 vCPU-minutes."]}}